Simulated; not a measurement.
{"formula": "LaVO4", "space_group": "P2_1/c", "property": "relaxed structure and ground state", "method": {"name": "LAK", "program": "VASP 6.6.1", "in_general": "The crystal is relaxed with density functional theory in VASP, a plane-wave PAW code, using LAK, a meta-GGA functional, with spin. DFT starts from a learned potential's guess (PET-MAD or PET-OMat) where that lies near the starting structure, and from the starting structure too where the guess goes far. A few collinear magnetic orders are tried wherever a moment survives, and the relaxation keeps the starting symmetry unless such an order lowers it. All this is at 0 K, for perfectly ordered crystals, without zero-point energy, spin–orbit coupling, a Hubbard U or long-range dispersion forces. VASP gives the energies, forces and stresses, and our own optimiser moves the atoms and the cell, with the stress corrected for the finite cutoff."}, "structure": {"cell": {"a": 6.799, "b": 7.348, "c": 8.48, "beta": 125.86}, "sites": [["La", "4e", 0.1761, 0.1558, 0.2773], ["V", "4e", 0.3148, 0.6637, 0.2], ["O", "4e", 0.1145, 0.657, 0.6149], ["O", "4e", 0.1812, 0.0016, 0.7539], ["O", "4e", 0.3435, 0.6034, 0.0206], ["O", "4e", 0.3914, 0.2185, 0.1169]], "relaxed_in": "LAK", "starting_structure": "a measured one from the Crystallography Open Database", "before_relaxation": {"space_group": "P2_1/c", "cell": {"a": 6.725, "b": 7.283, "c": 8.399, "beta": 125.8}, "sites": [["La", "4e", 0.1726, 0.1572, 0.2762], ["V", "4e", 0.3143, 0.6648, 0.1992], ["O", "4e", 0.1102, 0.6564, 0.6143], ["O", "4e", 0.1829, 0.0021, 0.7554], ["O", "4e", 0.3413, 0.605, 0.0171], ["O", "4e", 0.3902, 0.2205, 0.1179]]}}, "values": {"volume_Å3_per_atom": 14.3, "density_g_per_cm3": 4.91, "formation_energy_eV_per_atom": -3.327, "band_gap_eV": 4.01, "least_direct_gap_eV": 4.08, "magnetic_order": "none"}, "measured": ["Measured at an unlisted temperature: a = 6.725 Å, b = 7.283 Å, c = 8.399 Å and β = 125.80° (Journal of Applied Crystallography, 2010; COD 2300278). The relaxed volume is 2.9% larger. In the measured cell, the relaxed fractional coordinates put every atom within 0.03 Å of its measured place."], "notes_on_the_results": {"notes": ["Relaxed LaVO₄: space group P2_1/c, 24 atoms in the primitive cell, 14.30 Å³ per atom, 4.91 g/cm³", "Neighbours: La has 9 O at 2.52 to 2.96 Å [1 more O at 3.40 Å]. V has 4 O at 1.70 to 1.73 Å [VO₄ tetrahedron, angles 101 to 116°]. O1 has 1 V at 1.72 Å and 3 La (1 at 2.58, 1 at 2.70 and 1 at 2.96 Å). O2 has 1 V at 1.73 Å and 2 La at 2.53 and 2.56 Å. O3 has 1 V at 1.70 Å and 2 La at 2.54 and 2.68 Å. O4 has 1 V at 1.71 Å and 2 La at 2.52 and 2.56 Å. The shortest La–V distance is 3.35 Å.", "Formation energy: −3.327 eV per atom, from double hcp La (space group P6_3/mmc, antiferromagnetic in LAK, unlike the real metal), bcc V (space group Im-3m, antiferromagnetic in LAK, unlike the real metal) and O₂ molecules.", "Magnetism: no moments survive from a start with parallel spins.", "Band gap (LAK): 4.01 eV, indirect, from the zone-boundary point k = (0.5, 0, 0) to a point near k = (0.4, 0.33, 0.07). At their nearest, the two edges' k-points lie 0.30 Å⁻¹ apart. The least direct gap is 4.08 eV, at a point near k = (0.5, 0.12, 0). Here k is in the reciprocal axes of the conventional cell."]}, "run_times": {"this_calculation": ["The learned potential PET-OMat, first guess at the structure, which DFT may not use (24 atoms): 13 s on 4 vCPUs (AMD EPYC).", "VASP, LAK single point (24 atoms, 16 k-points, spin-polarised, light settings): 17 min on 4 vCPUs (Intel Xeon).", "VASP, LAK single point (24 atoms, 60 k-points): 20 min on 16 vCPUs (Intel Xeon).", "The learned potential PET-OMat, finite-difference Hessian to precondition DFT's relaxation (24 atoms): 11 s on 4 vCPUs (Intel Xeon).", "VASP, LAK relaxation (24 atoms, 16 k-points, 5 steps): 20 min on 16 vCPUs (AMD EPYC).", "VASP, LAK single point with band energies (24 atoms, 30 k-points, bands at 170 k-points): 39 min on 16 vCPUs (AMD EPYC).", "Together these used 22 vCPU-hours."]}}